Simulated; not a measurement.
{"material": "amorphous SiO₂/largely crystalline HfO₂ with an oxide layer of 75% Gd and 25% Th", "family": "dipole layers between amorphous silica and largely crystalline hafnia", "design": {"dopant": "Gd", "codopant": "Th", "share": 25}, "added_cations_1e14_per_cm2": {"Gd": 5.44, "Th": 1.81}, "method": "Learned potentials made this structure. NEP89 quenched the two films, and PET-MAD relaxed them, and then, with every mass set to 25 u, melted the middle of the stack at 5000 K, held it at 3200 K for 4.5 ps, cooled it to 1400 K in 9 ps and then to 100 K, and relaxed it. r²SCAN in VASP at 420 eV (PAW, Γ point, dipole correction) then relaxed it for up to 12 steps, towards 0.12 eV/Å. Atoms tagged 0 stayed where the potentials put them, and those tagged 2 moved as one body. A threshold shift is the vacuum step of a blank, which is the same stack with a layer of HfO₂, less this stack's. The learned potential is poor for open 4f shells, so it melted Y in place of Gd, and only the DFT relaxation tells the two apart. There Gd is trivalent, with its 4f electrons held in the core, so their levels are left out of the gap. Our DFT code has no PAW file of Eu, Gd or Yb with 4f in the core, so VASP calculated these cells. The undoped ones are our DFT code's.", "check_against_measurements": "This method missed its check: for six elements, differences between mean shifts were 0.32 V off, where 0.25 was allowed and predicting no change gives 0.44. That supports a large change's direction, and not its size. The other quantities are unchecked. Measured with Gd alone, in other stacks: about −0.35 V from a cap of unknown dose, though +0.11 V without the gate's silicon overlayer (Caraveo-Frescas et al., Applied Physics Letters, 2012). No measured shift was compared for Th.", "limits": "There is no silicon channel, gate metal or fixed charge, and the layer was put at the interface by hand. The potentials have no explicit long-range electrostatics. PET-MAD's energies favour large dipoles more than r²SCAN's do, so it probably exaggerates differences between layers. The slab's free faces can set its gap. The melt's height is fixed by an assumed volume for each oxide, which the added thickness mostly repeats.", "note": "This is one small glass. Its step scatters from glass to glass by 0.6 to 1.2 V, depending on the layer, so only the mean of many is a prediction. A state's shares are of its weight inside VASP's PAW spheres, and another division would give other shares.", "zero_of_the_shifts": "The blank only adds HfO₂ to HfO₂, which should shift nothing, yet its vacuum step lies 0.26 ± 0.05 V from that of the stack with no layer, for an unknown cause. So the zero of these shifts is unsure by about that much, and those from the blank were mostly more negative than the measured ones.", "threshold_shift_of_all_cells_V": {"mean": -0.355, "standard_error": 0.073, "cells": 128, "mean_from_the_stack_with_no_layer": -0.09}, "r2SCAN": {"vacuum_step_hafnia_less_silica_eV": -1.421, "slab_gap_eV": 3.563, "highest_filled_state_shares": {"O": 0.77, "Si": 0.0, "Hf": 0.01, "Gd": 0.05, "Th": 0.16}, "lowest_empty_state_shares": {"O": 0.19, "Si": 0.0, "Hf": 0.77, "Gd": 0.03, "Th": 0.01}, "threshold_shift_V": -0.37, "largest_force_left_eV_per_angstrom": 0.103, "dopants": {"Gd": {"effective_coordination_number": 5.27, "oxygen_bond_angstrom": 2.296, "share_of_its_oxygens_on_Si": 0.41, "share_of_its_oxygens_on_Hf": 0.59}, "Th": {"effective_coordination_number": 4.67, "oxygen_bond_angstrom": 2.285, "share_of_its_oxygens_on_Si": 0.0, "share_of_its_oxygens_on_Hf": 0.44}}, "Si_O_Si_bridges": 43, "oxygens_on_one_Si": 10, "O_O_bonds": 0}, "structure_from_the_learned_potentials": {"cell_angstrom": [10.5, 10.5, 29.0], "elements": "O O Si O Si O Si O O O O Si O Si O O Si O O O O O O Si O O O O Si O O O Si Si Si O O Si O O Si O Si O O Si Si O O Si O Si Si O Si Si O O O O O O O O O O O Si O O Si Si Hf O O Hf O Hf Hf O O O O O O Hf O Hf O O O O O Hf Hf O Hf Hf O O Hf Hf O O Hf Hf Hf O O Hf O Hf O O O O O O Hf Hf O O O Hf O Hf O O O O O O O O O O O O Hf O O O Hf Hf O O O O Gd O O Gd Th O O O Gd O Gd O Gd Th Gd O O", "tags": "111000110001001010101111110011110111101001001100010100001011100110110101222222112212222211212222122111211211212111222212121211211121111121121121111111111111111111111", "positions_angstrom": [[6.99, 2.866, 10.172], [3.282, 5.846, 9.86], [8.073, 8.255, 11.55], [10.055, 2.446, 8.979], [4.059, 4.326, 6.029], [10.076, 6.903, 7.82], [2.24, 6.637, 10.835], [5.276, 2.692, 11.99], [9.13, 8.247, 5.942], [6.52, 6.773, 7.784], [8.006, 0.011, 5.874], [4.21, 8.781, 10.619], [5.602, 4.932, 5.963], [1.937, 6.441, 5.721], [1.207, 7.365, 9.776], [5.473, 0.71, 6.611], [7.122, 5.512, 12.219], [7.048, 4.171, 8.016], [10.229, 6.388, 17.972], [9.766, 10.467, 7.727], [9.03, 0.52, 10.266], [3.379, 9.655, 9.523], [3.22, 7.789, 11.416], [3.502, 0.747, 9.374], [4.262, 3.541, 9.725], [9.499, 8.965, 11.768], [3.003, 5.303, 5.183], [2.064, 6.485, 7.346], [9.653, 0.068, 11.712], [5.714, 5.62, 13.076], [1.496, 4.145, 9.216], [6.848, 5.362, 10.584], [3.913, 1.186, 6.455], [5.026, 4.913, 14.388], [7.588, 4.277, 9.602], [4.557, 9.836, 11.817], [7.943, 6.9, 12.404], [9.46, 9.825, 6.237], [8.024, 4.318, 12.77], [7.665, 1.368, 8.068], [1.809, 9.397, 5.978], [7.975, 7.944, 9.939], [6.841, 5.403, 6.96], [6.835, 9.361, 7.987], [5.148, 5.815, 15.706], [0.086, 3.659, 9.851], [6.793, 7.977, 8.842], [0.389, 10.054, 5.453], [3.007, 0.001, 5.746], [5.385, 2.597, 10.39], [3.948, 2.685, 5.737], [3.116, 4.48, 9.054], [1.074, 7.456, 8.181], [0.328, 6.162, 5.416], [9.141, 1.09, 8.743], [9.542, 6.713, 6.294], [2.43, 2.279, 12.792], [3.537, 4.511, 7.51], [5.032, 1.138, 9.783], [5.454, 8.097, 9.836], [9.208, 4.556, 9.847], [3.166, 1.264, 7.901], [1.465, 8.93, 7.541], [0.478, 3.066, 11.361], [1.544, 5.768, 11.979], [2.218, 7.992, 5.216], [0.736, 0.418, 11.827], [5.648, 9.734, 13.016], [8.254, 5.712, 6.181], [2.429, 1.54, 10.275], [6.946, 0.243, 7.117], [1.53, 1.782, 11.563], [9.924, 8.828, 23.38], [2.92, 2.331, 21.811], [8.169, 4.735, 23.806], [8.172, 0.921, 22.291], [9.918, 2.333, 21.808], [4.671, 0.921, 22.294], [4.264, 2.26, 13.688], [6.85, 3.796, 18.162], [2.92, 7.579, 21.795], [1.172, 9.973, 23.812], [7.977, 8.962, 19.476], [8.175, 9.977, 23.812], [9.922, 5.052, 21.992], [6.422, 8.83, 23.384], [6.42, 10.306, 22.002], [1.173, 6.166, 22.274], [0.808, 2.488, 15.043], [6.393, 0.845, 18.277], [4.668, 9.976, 23.817], [8.204, 6.459, 20.157], [9.927, 7.579, 21.792], [2.922, 3.584, 23.393], [6.421, 3.588, 23.388], [8.169, 2.291, 23.764], [2.958, 2.54, 19.682], [9.92, 3.585, 23.39], [9.923, 10.306, 21.996], [4.788, 8.86, 19.774], [2.138, 1.984, 16.353], [6.482, 7.554, 19.728], [4.673, 2.289, 23.768], [8.163, 6.481, 15.783], [4.581, 10.292, 18.457], [1.172, 0.92, 22.29], [10.075, 2.407, 19.658], [1.124, 6.329, 20.149], [1.172, 7.53, 23.75], [9.894, 7.62, 19.581], [1.172, 4.729, 23.808], [1.176, 5.052, 18.517], [2.935, 1.091, 18.206], [2.007, 7.605, 15.527], [6.422, 5.052, 21.986], [8.174, 7.537, 23.746], [6.417, 2.332, 21.808], [2.924, 5.049, 21.994], [2.954, 7.644, 19.642], [8.172, 6.17, 22.272], [1.26, 3.658, 20.019], [4.673, 4.733, 23.808], [5.069, 9.357, 16.805], [2.921, 8.828, 23.382], [9.949, 1.073, 18.077], [8.263, 10.388, 18.114], [1.167, 2.286, 23.765], [4.722, 6.368, 20.124], [1.134, 1.09, 20.085], [4.632, 1.178, 20.159], [6.424, 7.582, 21.794], [8.21, 1.592, 20.048], [6.244, 6.929, 17.891], [5.747, 3.424, 14.578], [10.217, 9.219, 14.475], [0.013, 5.184, 15.196], [4.675, 7.536, 23.746], [5.774, 0.751, 13.614], [6.329, 2.449, 19.557], [2.922, 10.304, 21.999], [8.403, 2.49, 15.288], [1.32, 0.124, 16.39], [4.672, 6.168, 22.273], [1.143, 10.184, 18.483], [2.856, 6.206, 18.223], [2.827, 9.054, 18.074], [3.591, 1.225, 15.282], [6.996, 9.274, 12.23], [1.259, 4.355, 13.605], [2.447, 3.556, 17.679], [8.981, 0.886, 12.943], [6.477, 7.896, 15.878], [10.359, 7.542, 15.73], [10.048, 8.996, 17.98], [5.154, 8.747, 14.196], [3.507, 4.273, 14.132], [9.815, 0.662, 15.113], [1.15, 8.789, 19.944], [3.238, 9.246, 15.584], [8.033, 9.758, 16.304], [4.887, 5.219, 17.964], [8.621, 4.393, 16.39], [7.42, 2.37, 13.319], [9.975, 3.775, 18.181], [4.59, 3.626, 19.516]]}, "structure_after_r2SCAN": {"cell_angstrom": [10.5, 10.5, 29.0], "elements": "O O Si O Si O Si O O O O Si O Si O O Si O O O O O O Si O O O O Si O O O Si Si Si O O Si O O Si O Si O O Si Si O O Si O Si Si O Si Si O O O O O O O O O O O Si O O Si Si Hf O O Hf O Hf Hf O O O O O O Hf O Hf O O O O O Hf Hf O Hf Hf O O Hf Hf O O Hf Hf Hf O O Hf O Hf O O O O O O Hf Hf O O O Hf O Hf O O O O O O O O O O O O Hf O O O Hf Hf O O O O Gd O O Gd Th O O O Gd O Gd O Gd Th Gd O O", "tags": "111000110001001010101111110011110111101001001100010100001011100110110101222222112212222211212222122111211211212111222212121211211121111121121121111111111111111111111", "positions_angstrom": [[7.087, 2.873, 10.17], [3.297, 5.842, 9.87], [8.184, 8.258, 11.457], [10.055, 2.446, 8.979], [4.059, 4.326, 6.029], [10.076, 6.903, 7.82], [2.251, 6.65, 10.832], [5.332, 2.642, 11.919], [9.13, 8.247, 5.942], [6.52, 6.773, 7.784], [8.006, 0.011, 5.874], [4.243, 8.775, 10.611], [5.602, 4.932, 5.963], [1.937, 6.441, 5.721], [1.221, 7.368, 9.771], [5.473, 0.71, 6.611], [7.224, 5.528, 12.148], [7.048, 4.171, 8.016], [10.481, 6.244, 17.863], [9.766, 10.467, 7.727], [9.066, 0.509, 10.26], [3.438, 9.652, 9.501], [3.234, 7.805, 11.407], [3.58, 0.742, 9.351], [4.371, 3.572, 9.681], [9.638, 8.912, 11.649], [3.003, 5.303, 5.183], [2.064, 6.485, 7.346], [9.78, 0.017, 11.652], [5.809, 5.597, 12.979], [1.554, 4.106, 9.212], [6.92, 5.386, 10.526], [3.913, 1.186, 6.455], [5.161, 4.875, 14.291], [7.658, 4.284, 9.574], [4.641, 9.843, 11.778], [7.993, 6.94, 12.353], [9.46, 9.825, 6.237], [8.148, 4.35, 12.693], [7.665, 1.368, 8.068], [1.809, 9.397, 5.978], [8.034, 7.927, 9.865], [6.841, 5.403, 6.96], [6.835, 9.361, 7.987], [5.322, 5.778, 15.6], [0.139, 3.642, 9.844], [6.793, 7.977, 8.842], [0.389, 10.054, 5.453], [3.007, 0.001, 5.746], [5.472, 2.589, 10.327], [3.948, 2.685, 5.737], [3.167, 4.473, 9.062], [1.074, 7.456, 8.181], [0.328, 6.162, 5.416], [9.141, 1.09, 8.743], [9.542, 6.713, 6.294], [2.531, 2.226, 12.784], [3.537, 4.511, 7.51], [5.128, 1.139, 9.686], [5.486, 8.069, 9.856], [9.277, 4.568, 9.824], [3.166, 1.264, 7.901], [1.465, 8.93, 7.541], [0.555, 3.027, 11.345], [1.552, 5.772, 11.96], [2.218, 7.992, 5.216], [0.862, 0.374, 11.712], [5.802, 9.739, 12.912], [8.254, 5.712, 6.181], [2.574, 1.582, 10.275], [6.946, 0.243, 7.117], [1.637, 1.763, 11.54], [10.197, 8.654, 23.218], [3.194, 2.157, 21.649], [8.442, 4.561, 23.644], [8.446, 0.746, 22.129], [10.192, 2.159, 21.646], [4.944, 0.746, 22.132], [4.398, 2.223, 13.631], [7.127, 3.607, 18.064], [3.194, 7.404, 21.633], [1.445, 9.798, 23.65], [8.222, 8.785, 19.373], [8.448, 9.803, 23.65], [10.196, 4.877, 21.83], [6.696, 8.655, 23.222], [6.694, 10.131, 21.84], [1.447, 5.992, 22.112], [0.969, 2.369, 15.03], [6.643, 0.659, 18.172], [4.942, 9.802, 23.655], [8.473, 6.284, 20.018], [10.2, 7.405, 21.63], [3.196, 3.41, 23.231], [6.695, 3.413, 23.226], [8.443, 2.117, 23.602], [3.219, 2.369, 19.544], [10.194, 3.411, 23.228], [10.197, 10.131, 21.834], [5.064, 8.675, 19.608], [2.303, 1.812, 16.282], [6.747, 7.38, 19.579], [4.947, 2.115, 23.606], [8.443, 6.419, 15.655], [4.824, 10.13, 18.328], [1.446, 0.746, 22.128], [10.345, 2.251, 19.52], [1.38, 6.151, 20.011], [1.445, 7.356, 23.588], [10.15, 7.451, 19.457], [1.446, 4.555, 23.646], [1.42, 4.89, 18.388], [3.184, 0.922, 18.082], [2.235, 7.422, 15.345], [6.695, 4.878, 21.824], [8.448, 7.362, 23.584], [6.691, 2.157, 21.646], [3.197, 4.875, 21.832], [3.218, 7.482, 19.497], [8.446, 5.995, 22.11], [1.53, 3.486, 19.876], [4.947, 4.559, 23.646], [5.29, 9.234, 16.668], [3.195, 8.653, 23.22], [10.226, 0.93, 17.95], [8.529, 10.252, 18.075], [1.441, 2.112, 23.603], [4.992, 6.19, 19.973], [1.399, 0.925, 19.95], [4.884, 0.998, 20.022], [6.697, 7.408, 21.632], [8.484, 1.373, 19.894], [6.529, 6.761, 17.749], [5.879, 3.391, 14.5], [10.418, 9.114, 14.345], [0.228, 5.081, 15.233], [4.949, 7.362, 23.584], [5.918, 0.736, 13.541], [6.585, 2.257, 19.426], [3.195, 10.13, 21.837], [8.566, 2.464, 15.173], [1.547, -0.067, 16.298], [4.946, 5.994, 22.111], [1.401, 10.007, 18.376], [3.092, 6.053, 18.103], [3.08, 8.893, 17.972], [3.736, 1.139, 15.165], [7.14, 9.347, 12.074], [1.41, 4.302, 13.583], [2.702, 3.398, 17.56], [9.147, 0.81, 12.911], [6.728, 7.804, 15.723], [10.584, 7.448, 15.634], [10.281, 8.86, 17.914], [5.377, 8.678, 14.046], [3.651, 4.243, 14.035], [9.952, 0.543, 15.073], [1.422, 8.606, 19.819], [3.435, 9.111, 15.414], [8.282, 9.661, 16.259], [5.115, 5.051, 17.831], [8.82, 4.316, 16.345], [7.586, 2.347, 13.205], [10.222, 3.634, 18.089], [4.858, 3.421, 19.377]]}, "run_times": ["melt and quench of 2 cells with the learned potential PET-MAD, 64 runs (165 atoms): 2,091 to 6,829 s each on 4 vCPUs (AMD EPYC, Intel Xeon).", "r²SCAN relaxation in VASP, 128 runs (165 atoms): 1,042 to 4,880 s each on 16 vCPUs (AMD EPYC, Intel Xeon).", "HSE06 single point in VASP, 4 runs (165 atoms): 1,781 to 2,546 s each on 16 vCPUs (AMD EPYC)."]}